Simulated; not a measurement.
{"formula": "Ag2HgSiTe2Se2", "space_group": "Fmm2", "property": "surface energy and band edges", "of": {"face": "(1 1 3)", "terminations": ["half a plane of Ag, with Se at 0.43 Å beneath it as cut", "half a plane of Ag, with Te at 0.50 Å beneath it as cut"]}, "method": {"name": "r²SCAN+rVV10 on a slab", "program": "dft"}, "notes": ["The cut leaves half of one plane on each side, and a face that ends in a whole plane can have very different values.", "The cut breaks 3.0 Ag–Se (2.61 Å), 3.0 Ag–Te (2.76 Å), 1.5 Hg–Se (2.85 Å) and 1.5 Si–Te (2.53 Å) bonds per nm², for the two new faces together.", "The slab's two sides differ, so its energy and stress are their means, and any pair of numbers is in the order of the terminations.", "The slab is bare and stoichiometric. A learned potential (PET-OMat) chose its cut.", "The values leave out spin–orbit coupling.", "The remaining notes are on the crystal's structure and ground state.", "r²SCAN+rVV10 puts Cu's and Ag's filled d levels too high, so such a compound's gap is typically 0.6 to 1.1 eV too narrow, and can close."], "caution": "Some of these results are doubtful; see the notes after them.", "values": {"mean_surface_energy_J_per_m2": null, "ionisation_energy_eV": null, "electron_affinity_eV": null}, "structure": {"cell": {"a": 8.542, "b": 8.739, "c": 12.099}, "sites": [["Ag", "8b", 0.25, 0.25, 0], ["Hg", "4a", 0, 0, 0.2464], ["Si", "4a", 0, 0, 0.7229], ["Te", "8c", 0, 0.2215, 0.8571], ["Se", "8d", 0.2218, 0, 0.617]], "relaxed_in": "r²SCAN+rVV10", "starting_structure": "a calculated one from the Open Quantum Materials Database", "slab": {"atoms": 96, "thickness_A": 20.2, "surface_cell": {"a": 11.34, "b": 12.22, "gamma": 75.5}}}, "ground_state": {"method": "r²SCAN+rVV10", "program": "dft", "energy_above_hull_meV_per_atom": 77, "magnetic_order": "none"}, "notes_on_the_results": {"notes": ["As cut, the slab seems to have an electric field inside, from a polar cut or from charge that passes between its sides, and it wasn't relaxed. Another termination of this face needn't have one. Such a field tilts a slab's levels, and makes its energy depend on its thickness. So its figures are unreliable, and none is given as a value."], "on_the_method": {"known_error": "None applies, since it gives no value."}}, "run_times": {"this_property": ["The learned potential PET-OMat, first guess at the structure, which DFT may not use (8 atoms): 10 s on 4 vCPUs (AMD EPYC).", "The learned potential PET-OMat, screening and relaxations of candidate slabs, 4 runs (at most 128 atoms): from 74 s (1 face) to 5.7 min (13 faces) on 16 vCPUs, summing to 10 min.", "r²SCAN+rVV10 single point, 25 runs: from 22 s (16 atoms, 90 k-points) to 6.5 min (96 atoms, 25 k-points, cell with vacuum) on 16 vCPUs (AMD EPYC), summing to 45 min.", "r²SCAN+rVV10 single point, 5 runs: from 30 s (8 atoms, 150 k-points) to 72 s (16 atoms, 80 k-points) on 4 vCPUs (AMD EPYC), summing to 3.8 min.", "r²SCAN+rVV10 relaxation in a fixed cell, 5 runs (cell with vacuum): from 39 s (24 atoms, 9 k-points, 7 steps) to 2.2 min (48 atoms, 8 k-points, 7 steps) on 16 vCPUs (AMD EPYC), summing to 6.7 min.", "r²SCAN+rVV10 single point with band energies, 2 runs (cell with vacuum): 82 s (40 atoms, 16 k-points, bands at 16 k-points) and 2.5 min (48 atoms, 15 k-points, bands at 17 k-points) on 16 vCPUs (AMD EPYC).", "r²SCAN+rVV10 single point with band energies (8 atoms, 75 k-points, bands at 1 k-point): 14 s on 4 vCPUs (AMD EPYC).", "HSE06 single point with band energies, 2 runs (8 atoms, 75 k-points): 40 s (bands at 4 k-points) and 41 s (bands at 3 k-points) on 16 vCPUs (AMD EPYC).", "HSE06 single point (8 atoms, 75 k-points): 89 s on 16 vCPUs (AMD EPYC).", "HSE06 single point (24 atoms, 6 k-points, cell with vacuum): 91 s on 16 vCPUs (AMD EPYC).", "Together these used 19 vCPU-hours.", "These runs were for 6 cuts of its faces together."]}}